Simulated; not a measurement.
{"formula": "Co2PtSb6", "space_group": "P-31m", "property": "relaxed structure and formation energy", "method": {"name": "r²SCAN", "program": "dft", "known_error": "On compounds other than oxides and halides in our tests, it missed measured formation enthalpies by 0.06 eV per atom and volumes by 1.6% on average. Its competing phases and elements may have used any of our builds. Put on one zero, their energies agreed within 0.13 meV per atom in nine of ten, but about one magnetic run in fifty ended in another state."}, "notes": ["A learned potential took the relaxation's first steps, and DFT finished it. No distortion of lower symmetry was looked for, except any that an order of spins or orbitals brings, so the crystal may be unstable against one.", "The values with spin–orbit coupling rest on a further run, with no atom moved. All the others leave it out.", "The hull is built from a list of measured and predicted phases of these elements, in the same method. Most of those were relaxed by a learned potential and then loosely by DFT, which in a few left the potential's cell as it was.", "In our tests the cohesive energies of 22 transition metals missed by 0.4 eV per atom on average, and a compound carries its elements' errors in proportion.", "The states at the Fermi level are averaged over about 0.1 eV.", "Our list of phases has no other structure of this formula, so none was compared.", "r²SCAN puts the magnetic metals Cr, Fe and Co too low in energy beside many of their compounds, so one that has been made can seem unstable, most of all where that element is among its competing phases. In our tests, the formation energies of CoSb, Co₂P, Zr₂Co, HfCo₂, FeGe, FeSi and Cr₃Si lay about 0.1 to 0.2 eV per atom above measured ones, but those of Pt's alloys with Cr or Fe (CrPt₃, FePt, FePt₃ and Fe₃Pt) lay about as far below."], "structure": {"cell": {"a": 6.636, "c": 5.114}, "sites": [["Co", "2c", "1/3", "2/3", 0], ["Pt", "1b", 0, 0, 0.5], ["Sb", "6k", 0.359, 0, 0.2547]], "relaxed_in": "r²SCAN", "before_relaxation": {"source": "a calculated one from the Alexandria database", "space_group": "P-31m", "cell": {"a": 6.666, "c": 5.166}, "sites": [["Co", "2c", "1/3", "2/3", 0], ["Pt", "1b", 0, 0, 0.5], ["Sb", "6k", 0.3601, 0, 0.2566]]}}, "values": {"formation_energy_eV_per_atom": -0.166, "energy_above_hull_meV_per_atom": 95, "cohesive_energy_eV_per_atom": 3.54, "band_gap_eV": 0.0, "states_at_fermi_level_per_eV_per_atom": 0.48, "unenhanced_sommerfeld_coefficient_mJ_per_K2_per_mol_of_atoms": 1.14, "density_g_per_cm3": 8.89, "volume_Å3_per_atom": 21.67, "magnetic_order": "none", "formation_energy_with_spin_orbit_eV_per_atom": -0.16, "band_gap_with_spin_orbit_eV": 0.0, "states_at_fermi_level_with_spin_orbit_per_eV_per_atom": 0.48, "dimensions_of_bonding": 3, "is_polar": false, "nearest_neighbours_Å": {"Co–Sb": 2.5, "Pt–Sb": 2.69}, "neighbours": {"Co": "6 Sb at 2.50 Å [octahedron, angles 80 to 95°]", "Pt": "6 Sb at 2.69 Å [octahedron, angles 80 to 100°]", "Sb": "2 Co at 2.50 Å, 1 Pt at 2.69 Å and 2 Sb at 3.13 and 3.21 Å"}, "shortest_distances_of_other_pairs_Å": {"Co–Co": 3.83}, "lowest_mixture_of_other_formulas": [{"formula": "CoSb3", "space_group": "Im-3", "share_of_atoms": 0.593, "formation_energy_eV_per_atom": -0.142, "structure_is_from": "the Materials Project"}, {"formula": "PtSb2", "space_group": "Pa-3", "share_of_atoms": 0.333, "formation_energy_eV_per_atom": -0.53, "structure_is_from": "the Materials Project"}, {"formula": "Co", "share_of_atoms": 0.074}], "energy_above_that_mixture_meV_per_atom": 95}, "notes_on_the_results": {"notes": ["The formation energy is relative to ferromagnetic fcc Co (lower in r²SCAN than its usual form), fcc Pt and rhombohedral Sb.", "No lower state came from starting with parallel or opposed spins."]}, "run_times": {"relaxation_and_ground_state": ["The learned potential PET-OMat, first guess at the structure, which DFT may not use (9 atoms): 8 s on 4 vCPUs (AMD EPYC).", "r²SCAN single point, 11 runs: from 9 s (9 atoms, 288 k-points, light settings) to 53 s (18 atoms, 81 k-points, spin-polarised, light settings) on 4 vCPUs (Intel Xeon), summing to 4.0 min.", "r²SCAN single point, 2 runs (18 atoms, spin-polarised, light settings): 22 s (126 k-points) and 22 s (144 k-points) on 16 vCPUs (AMD EPYC).", "r²SCAN relaxation (9 atoms, 252 k-points, 8 steps): 11 s on 16 vCPUs (AMD EPYC).", "r²SCAN single point with band energies (9 atoms, 288 k-points, bands at 157 k-points): 5 s on 16 vCPUs (AMD EPYC).", "r²SCAN single point with density of states (9 atoms, 96 k-points, 768-point k-mesh for the density of states): 17 s on 4 vCPUs (Intel Xeon).", "r²SCAN+SOC single point with density of states (9 atoms, 96 k-points, 768-point k-mesh for the density of states): 21 s on 16 vCPUs (AMD EPYC).", "Together these used 39 vCPU-minutes."]}}